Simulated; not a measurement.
{"formula": "Ti10Sn6B", "space_group": "P-31m", "property": "magnetic moments under pressure", "method": {"name": "r²SCAN, from cells of slightly less and more volume with the shape and atoms relaxed, at 0 K", "program": "dft", "known_error": "In our tests of r²SCAN on three strongly magnetic metals, the net moment's fall with pressure was within 12% of the measured one in two of them, but three times too small in YFe₂, and in 29 crystals whose d ln m/d ln V was 1 or more, another meta-GGA found no magnetic order in half, and typically differed by a factor of two in the rest."}, "notes": ["The values leave out spin–orbit coupling."], "caution": "The crystal's structure or ground state is in some doubt; see the notes after the results.", "structure": {"cell": {"a": 8.039, "c": 5.466}, "sites": [["Ti", "2c", "1/3", "2/3", 0], ["Ti", "2d", "1/3", "2/3", 0.5], ["Ti", "6k", 0.2316, 0, 0.2392], ["Sn", "6k", 0.3965, 0, 0.7478], ["B", "1a", 0, 0, 0]], "relaxed_in": "r²SCAN", "starting_structure": "a guess, made by putting other elements into another crystal's structure, and relaxing or resizing it with learned potentials"}, "values": {"log_moment_slope_with_log_volume": 9.58, "hydrostatic_bulk_modulus_GPa": 116}, "ground_state": {"method": "r²SCAN", "program": "dft", "energy_above_hull_meV_per_atom": 0, "magnetic_order": "antiferromagnetic"}, "notes_on_the_results": {"notes": ["With 2% less and more volume (steps of 0.02 in ln V), and the shape and atoms relaxed, in the same magnetic order, the pressure changes by +2.43 and −2.20 GPa, which is a bulk modulus of 116 GPa. Each 1% of volume changes a by 0.29% and c by 0.41%.", "The integral of the spin density's size, which is 0.12 μB per atom, changes by −19.12% when squeezed and by +19.22% when stretched, so d ln m/d ln V is 9.58.", "The remaining notes are on the crystal's structure and ground state.", "Only some starts reach its moments, and DFT often gives such a metal moments that the real one lacks, so this one's may not be real."]}, "run_times": {"this_property": ["r²SCAN relaxation in a fixed cell, 5 runs (34 atoms, 180 k-points, spin-polarised): from 75 s (1 step) to 4.2 min (4 steps) on 16 vCPUs, summing to 13 min."]}}